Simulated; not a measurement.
{"formula": "C14H14BrNO5", "space_group": "P2_1", "property": "point defect", "of": {"defect": "Br vacancy"}, "method": {"name": "HSE06 supercell at one k-point, with the atoms held where r²SCAN+rVV10 left them after a search in PBEsol, and corrected for its size", "program": "VASP 6.6.1, with our DFT code for the band gap and the permittivities, and pydefect 0.10.1 for the correction", "known_error": "Seven anion vacancies' levels were 0.5 eV from measured ones on average."}, "notes": ["Charges from +3 to −1 were calculated, in a supercell of 140 atoms whose images lie 11.1 Å apart. There, at one mean-value k-point, away from Γ, VASP relaxed nine defect structures with PBEsol, and then, with r²SCAN+rVV10, the best at each charge that the defect held. A relaxation stops, often at its first step in the second functional, once it is predicted to gain under 4 meV more in the first or 8 meV in the second, and that gain is counted. One that runs out of steps may have up to 50 meV left. The size correction (after Kumagai and Oba) uses a static permittivity of 2.8 to 3.6 by axis."], "caution": "Some of these results are doubtful; see the notes after them.", "structure": {"cell": {"a": 9.898, "b": 6.979, "c": 11.004, "beta": 116.38}, "sites": [["C", "2a", 0.0278, 0.0076, 0.2161], ["C", "2a", 0.0193, 0.5814, 0.5938], ["C", "2a", 0.0477, 0.5, 0.0549], ["C", "2a", 0.1031, 0.9866, 0.0381], ["C", "2a", 0.1238, 0.5135, 0.8762], ["C", "2a", 0.1411, 0.9925, 0.1754], ["C", "2a", 0.1611, 0.513, 0.0141], ["C", "2a", 0.1722, 0.6537, 0.6938], ["C", "2a", 0.2383, 0.5276, 0.8217], ["C", "2a", 0.2776, 0.3315, 0.7823], ["C", "2a", 0.2804, 0.6722, 0.6302], ["C", "2a", 0.326, 0.4769, 0.5997], ["C", "2a", 0.3957, 0.3448, 0.7239], ["C", "2a", 0.4278, 0.1506, 0.6805], ["H", "2a", 0.1506, 0.7959, 0.7241], ["H", "2a", 0.1904, 0.9706, 0.0053], ["H", "2a", 0.1776, 0.2586, 0.7071], ["H", "2a", 0.2286, 0.7579, 0.5379], ["H", "2a", 0.2581, 0.9839, 0.2498], ["H", "2a", 0.2276, 0.4038, 0.5221], ["H", "2a", 0.278, 0.5251, 0.0879], ["H", "2a", 0.3403, 0.596, 0.8974], ["H", "2a", 0.3243, 0.0851, 0.6056], ["H", "2a", 0.3797, 0.7506, 0.7015], ["H", "2a", 0.4086, 0.4915, 0.5594], ["H", "2a", 0.4733, 0.0349, 0.1388], ["H", "2a", 0.48, 0.054, 0.7668], ["H", "2a", 0.5063, 0.1707, 0.6364], ["O", "2a", 0.0289, 0.0838, 0.5281], ["O", "2a", 0.0733, 0.0118, 0.3549], ["O", "2a", 0.3116, 0.0267, 0.8759], ["O", "2a", 0.4143, 0.2624, 0.0141], ["O", "2a", 0.4641, 0.913, 0.177], ["N", "2a", 0.3374, 0.1973, 0.8999], ["Br", "2a", 0.0993, 0.5059, 0.2432]], "relaxed_in": "r²SCAN+rVV10", "starting_structure": "a measured one from the Crystallography Open Database"}, "values": {"host_band_gap_eV": 2.93, "stable_charges": [0], "further_charges_may_be_stable": true, "transition_levels": []}, "ground_state": {"method": "r²SCAN+rVV10", "program": "our DFT code", "energy_above_hull_meV_per_atom": 320, "magnetic_order": "none"}, "notes_on_the_results": {"notes": ["VASP then ran HSE06 on two of the defect's structures and on the perfect cell, with the atoms held. Those are the states that were stable in r²SCAN or might become so, and the hybrid hasn't tested any other charge. The valence-band top is the perfect cell's highest level, moved by r²SCAN's step from its k-point to the true top, and the gap of 2.9 eV is HSE06's by our DFT code.", "The defect is neutral at every Fermi level, with no level found in the gap. No positive state was found to be stable in the gap. No negative state was found to be stable in the gap.", "Counting from the valence-band top, the study from r²SCAN+rVV10's energies, in the same gap, has no level in the gap.", "At a charge of 0, with one unpaired electron and 74% of the atoms' spin on one C, its nearest C (at first 1.90 Å away) moves about 0.05 Å inwards.", "In our runs such a defect very seldom keeps an odd electron at every Fermi level, so another stable charge and its level may well have been missed.", "HSE06 often makes so wide a gap too narrow, by a few tenths of an eV or, in the widest, by over 2 eV, so levels may lie further from one edge or both than is given, and one just inside the true gap may be missed.", "The remaining notes are on the crystal's structure and ground state.", "In our tests on crystals of molecules, so narrow a gap in r²SCAN+rVV10 was typically 25 to 40% narrower than HSE06's, which may itself be too narrow."]}, "run_times": {"this_property": ["Our DFT code, r²SCAN single point, 2 runs (70 atoms): 9 s (18 k-points) and 46 s (60 k-points) on 16 vCPUs.", "Our DFT code, r²SCAN single point with band energies, 3 runs (70 atoms): from 22 s (45 k-points, bands at 4 k-points) to 40 s (18 k-points, bands at 23 k-points) on 16 vCPUs, summing to 92 s.", "Our DFT code, HSE06 single point with band energies (70 atoms, 18 k-points, bands at 2 k-points): 4.7 min on 32 vCPUs (Intel Xeon).", "Our DFT code, r²SCAN DFPT Γ-point phonons, permittivity and Born charges with their ground state (70 atoms, 24 k-points, further k-points of its own for the field's response): 4.3 min on 16 vCPUs (AMD EPYC).", "pydefect, finite-size charge corrections, 9 runs: 2 to 3 s each on 4 vCPUs, summing to 21 s.", "Its runs, timed or not, include those on the perfect crystal, and the semilocal search for the defect's structures."]}}